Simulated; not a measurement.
{"formula": "Na4Bi3InS8", "space_group": "R-3m", "property": "band gap", "method": {"name": "HSE06, without phonons or spin–orbit coupling, but for the values that name the coupling", "program": "dft", "known_error": "In our tests on 56 compounds of Tl, Pb or Bi, HSE06 without spin–orbit coupling missed the measured gap by 0.5 eV on average, and was usually too wide."}, "notes": ["Whether the gap is direct is left open, since the calculated cell is nearly 4 copies of a smaller one, whose bands it folds together.", "The change that spin–orbit coupling makes to the gap is from HSE06 made self-consistent with it.", "In our tests on 16 gaps under 4 eV, HSE06 with the coupling was 0.2 eV narrower than measured on average, and it can be 1 eV narrower in an ionic crystal."], "structure": {"cell": {"a": 7.99, "c": 20.163}, "sites": [["Na", "3a", 0, 0, 0], ["Na", "9e", 0.5, 0, 0], ["Bi", "9d", 0.5, 0, 0.5], ["In", "3b", 0, 0, 0.5], ["S", "6c", 0, 0, 0.2473], ["S", "18h", 0.1589, 0.8411, 0.577]], "relaxed_in": "r²SCAN", "starting_structure": "a calculated one from the Alexandria database"}, "values": {"band_gap_eV": 2.02, "gap_type": null, "least_direct_gap_eV": null, "band_gap_with_spin_orbit_eV": 1.84}, "ground_state": {"method": "r²SCAN", "program": "dft", "energy_above_hull_meV_per_atom": 12, "band_gap_eV": 1.63, "band_gap_with_spin_orbit_eV": 1.54, "magnetic_order": "none"}, "run_times": {"this_property": ["HSE06 single point with band energies, 3 runs (16 atoms): from 11 s (3×3×3 k-mesh, bands at 3 k-points) to 20 s (3×3×3 k-mesh, bands at 1 k-point) on 16 vCPUs, summing to 42 s.", "HSE06+SOC single point with band energies (16 atoms, 16 k-points, bands at 2 k-points): 1.9 min on 32 vCPUs (Intel Xeon).", "Together these used 73 vCPU-minutes."]}}